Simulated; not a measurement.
{"formula": "CrRh2Pt8", "space_group": "C2/m", "property": "electric field gradients and quadrupole couplings", "method": {"name": "r²SCAN", "program": "dft", "known_error": "These runs use the DFT code's usual PAW data, as the ground state did."}, "notes": ["The gradients are for atoms at rest. Vzz is the tensor's principal value of largest size. A coupling is the size of eQVzz/h, for the isotope's tabulated quadrupole moment Q (Stone, IAEA, INDC(NDS)-0833, 2021). A site's number counts its element's sites in the structure's order.", "Spin–orbit coupling is left out, which can move the gradients at and beside Pt. In our tests it moved some heavy elements' by next to nothing, and Bi's in Bi₂Se₃ by over half.", "The gradients are those of the magnetic state, whose order, uneven filling of the orbitals or slight distortion can give a site a gradient or an asymmetry that the structure's symmetry forbids. Where it makes a site's atoms differ, the largest is given. An NQR line leaves out the hyperfine field of that order, which would split it.", "The remaining notes are on the crystal's structure and ground state.", "r²SCAN puts the magnetic metals Cr, Fe and Co too low in energy beside many of their compounds, so one that has been made can seem unstable, most of all where that element is among its competing phases.", "The magnetic orders were compared without spin–orbit coupling, which is strong on Rh, and can change which is lowest.", "r²SCAN can give a metal moments that are too large, or that the real one lacks, and can choose the wrong order."], "caution": "Some of these results are doubtful; see the notes after them.", "structure": {"cell": {"a": 14.081, "b": 3.897, "c": 6.188, "beta": 105.36}, "sites": [["Cr", "2a", 0, 0, 0], ["Rh", "4i", 0.2741, 0, 0.3686], ["Pt", "4i", 0.0916, 0, 0.4476], ["Pt", "4i", 0.1815, 0, 0.9128], ["Pt", "4i", 0.3644, 0, 0.8167], ["Pt", "4i", 0.4535, 0, 0.2686]], "relaxed_in": "r²SCAN", "starting_structure": "a calculated one from the Alexandria database"}, "values": {"sites": {"Cr": {"Vzz_1e21_V_per_m2": 1.05, "asymmetry": 0.43, "isotope": "53Cr", "quadrupole_coupling_size_MHz": 3.81, "highest_NQR_line_MHz": 1.96}, "Rh": {"Vzz_1e21_V_per_m2": -0.97, "asymmetry": 0.69}, "Pt1": {"Vzz_1e21_V_per_m2": 2.11, "asymmetry": 0.07, "Vzz_axis": "at 76° to its shortest bond (to Pt)"}, "Pt2": {"Vzz_1e21_V_per_m2": -0.85, "asymmetry": 0.73, "Vzz_axis": "along b"}, "Pt3": {"Vzz_1e21_V_per_m2": -3.95, "asymmetry": 0.47, "Vzz_axis": "at 46° to its shortest bond (to Pt)"}, "Pt4": {"Vzz_1e21_V_per_m2": -2.8, "asymmetry": 0.41, "Vzz_axis": "at 35° to its shortest bond (to Pt)"}}}, "ground_state": {"method": "r²SCAN", "program": "dft", "energy_above_hull_meV_per_atom": 8, "magnetic_order": "ferrimagnetic"}, "notes_on_the_results": {"notes": ["At Pt2, a coarser mesh of k-points changes the gradient by 7%.", "By Löwdin's projections in the DFT code, Pt1's d orbitals hold 8.93 electrons, and dxy + dx²−y² − (dxz + dyz)/2 − dz² is −0.01, with z along the axis of Vzz; Pt3's d orbitals hold 8.93 electrons, and dxy + dx²−y² − (dxz + dyz)/2 − dz² is +0.02, with z along the axis of Vzz; Pt4's d orbitals hold 8.94 electrons, and dxy + dx²−y² − (dxz + dyz)/2 − dz² is +0.02, with z along the axis of Vzz. These counts move charge from anions to cations, so they compare only between sites with like neighbours, and to about 0.03 electron. A positive imbalance makes Vzz more positive, but uneven p orbitals, which aren't counted, often outweigh it.", "The gradient at Pt1, Pt2, Pt3 and Pt4 is what is left of large parts that cancel.", "At Cr and Rh, a coarser mesh of k-points may change the gradient by up to a quarter, or by 0.04 × 10²¹ V/m² where it is small.", "We haven't compared a gradient at Pt1, Pt2, Pt3 and Pt4 with measurement, so the known error doesn't cover it."]}, "run_times": {"this_property": ["r²SCAN single point with electric field gradients (11 atoms, 1,280 k-points, spin-polarised): 4.1 min on 16 vCPUs (Intel Xeon).", "r²SCAN single point with electric field gradients on a coarser k-mesh as a check (11 atoms, 600 k-points, spin-polarised): 44 s on 16 vCPUs (Intel Xeon).", "r²SCAN single point (11 atoms, 600 k-points, spin-polarised): 68 s on 16 vCPUs (AMD EPYC).", "Together these used 95 vCPU-minutes."]}}